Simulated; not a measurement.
{"formula": "C18H8B2N4O4", "space_group": "P-1", "property": "orbital make-up of the electronic states", "method": {"name": "r²SCAN+rVV10, with Löwdin's projections of the states", "program": "our DFT code", "known_error": "In our tests on 61 crystals, our DFT code and VASP agreed within 0.05 eV on a centre and 1 point on a share nine times in ten, but another choice of orbitals often changes a share by 10 to 60% of itself, and typically moves a centre by 0.1 eV, or by 0.3 for an early metal's d and 0.7 for a metal's p."}, "notes": ["Our DFT code projects the states on free atoms' orbitals, made orthogonal by Löwdin's method, and our own script averages over energy, so counts and shares are approximate.", "A shell's centre is the mean energy of the middle 80% of its filled states, over all its element's atoms, and its marks are the means around their 10% and 90% points. Its count includes its share of the bonds, so a formally empty shell has one too.", "Energies are from the valence-band top, and states are counted down to −12 eV. A shell may have gaps between its marks, so its centre is a mean and needn't be a level. Weight in a distant band can pull a mark far out, and the centre too.", "The shares of the highest filled and the lowest empty state are means over any states that are degenerate with them. Those within 0.3 eV can differ, since a flatter band nearby can outweigh that state.", "The rest of the states lies in shells that aren't named, such as most elements' outer s, or in no orbital, as between the atoms."], "caution": "Some of these results are doubtful; see the notes after them.", "values": {"filled_shells": {"C 2p": {"electrons_per_atom": 2.6, "centre_eV": -5.26, "lower_mark_eV": -10.2, "upper_mark_eV": -1.2}, "H 1s": {"electrons_per_atom": 0.7, "centre_eV": -5.71, "lower_mark_eV": -9.6, "upper_mark_eV": -3.0}, "B 2p": {"electrons_per_atom": 1.5, "centre_eV": -4.82, "lower_mark_eV": -9.2, "upper_mark_eV": -1.6}, "O 2p": {"electrons_per_atom": 4.5, "centre_eV": -5.28, "lower_mark_eV": -9.6, "upper_mark_eV": -2.7}, "N 2p": {"electrons_per_atom": 3.4, "centre_eV": -4.22, "lower_mark_eV": -5.2, "upper_mark_eV": -2.9}}, "shares_within_0.3_eV_of_the_valence_band_top_percent": {"C 2p": 78, "O 2p": 15, "B 2p": 5, "N 2p": 1, "the rest": 1}, "shares_within_0.3_eV_of_the_conduction_band_bottom_percent": {"C 2p": 56, "N 2p": 41, "O 2p": 1, "B 2p": 1, "the rest": 2}, "shares_of_the_highest_filled_state_percent": {"C 2p": 73, "O 2p": 21, "B 2p": 4, "N 2p": 1, "the rest": 1}, "shares_of_the_lowest_empty_state_percent": {"C 2p": 55, "N 2p": 42, "B 2p": 1, "the rest": 2}}, "structure": {"cell": {"a": 5.755, "b": 5.941, "c": 12.451, "alpha": 100.1, "beta": 95.9, "gamma": 107.95}, "sites": [["C", "2i", 0.0434, 0.2751, 0.0818], ["C", "2i", 0.068, 0.6036, 0.985], ["C", "2i", 0.1336, 0.3905, 0.7473], ["C", "2i", 0.1292, 0.6951, 0.6497], ["C", "2i", 0.1246, 0.4181, 0.3867], ["C", "2i", 0.1216, 0.7234, 0.2895], ["C", "2i", 0.2652, 0.604, 0.7172], ["C", "2i", 0.257, 0.6292, 0.3579], ["C", "2i", 0.3246, 0.7105, 0.027], ["H", "2i", 0.232, 0.3072, 0.798], ["H", "2i", 0.2153, 0.8896, 0.2646], ["H", "2i", 0.4628, 0.6911, 0.7445], ["H", "2i", 0.4529, 0.7179, 0.3882], ["B", "2i", -0.0007, 0.1007, 0.4607], ["O", "2i", 0.2095, 0.8945, 0.6049], ["O", "2i", 0.2075, 0.2913, 0.4547], ["N", "2i", 0.1323, 0.1695, 0.1332], ["N", "2i", 0.467, 0.2044, 0.9365]], "relaxed_in": "r²SCAN+rVV10", "starting_structure": "a measured one from the Crystallography Open Database"}, "ground_state": {"method": "r²SCAN+rVV10", "program": "our DFT code", "energy_above_hull_meV_per_atom": 457, "magnetic_order": "none"}, "notes_on_the_results": {"notes": ["What a shell has below the lowest energy that is counted, as in the 2s bands of N, O and F, is left out, so its count can be short. That limit may run through a band here, so the marks and centres of C 2p may depend on it.", "The remaining notes are on the crystal's structure and ground state.", "Its volume ends 6% smaller than in the measured structure from which it began. The calculation leaves out thermal and zero-point expansion.", "In our tests on crystals of molecules, so narrow a gap in r²SCAN+rVV10 was typically 25 to 40% narrower than HSE06's, which may itself be too narrow."]}, "run_times": {"this_property": ["Our DFT code, r²SCAN+rVV10 single point with density of states (36 atoms, 108 k-points, 550-point k-mesh for the density of states): 90 s on 16 vCPUs (AMD EPYC)."]}}